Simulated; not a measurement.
{"series": "On δ-ZnCl₂(100), one Zn atom takes one HCOO after another", "what_changes": "their number", "about": "These values are gathered from the members' own records, and the series may have further members that aren't given here. A pair of members is compared in the methods that have both. The methods disagree on it if two put it in opposite orders, each by more than any stated margin, and it's otherwise too close to tell if one is within that margin. Signs are counted likewise. A percentage is null where the mean size is within the margin. Agreement between methods doesn't show that they're right.", "quantities": [{"quantity": "the energy to take up the last ligand from its acid, in eV", "methods_and_checks": ["A model of a step in thermal atomic layer etching. Materials and reagents are varied systematically, so this pair needn't be a known or workable etch. Each value is the energy of its equation's right side less the left, so a large positive one is a very unfavourable step. What isn't in square brackets is a gas. Each gas is the one written molecule, though some would condense or form dimers, as those of Al and Ga do strongly. Plane-wave PAW DFT, with no zero-point terms. Learned potentials proposed the structures, r²SCAN+rVV10 converged them, and any other method is a single point on those. RPBE has no dispersion term, so can put a state that dispersion binds, as it does a large adsorbed molecule, far too high. This sort missed our check against the temperatures at which chlorosilanes and TiCl₄ begin to etch fluoride powders, which tests only an order. Over 17 cases, the energy of an atom's whole removal from one flat face in r²SCAN+rVV10 put 28 of 38 like pairs (74%) in the measured order, where the mark was 75% and chance gives 50%. Those cases rest on seven slabs, and no other ligand or sort of surface was tested. With two or more ligands on the atom, one search alone can miss a far lower form. "], "members": [{"member": "1", "note": "[surface] + HCOOH → [Zn with 1 HCOO] + HCl.", "r²SCAN+rVV10": 0.15, "HSE06-D3(BJ)": 0.27, "rev-vdW-DF2": 0.22, "RPBE": 0.44, "ωB97M-V": 0.19}, {"member": "2", "note": "[Zn with 1 HCOO] + HCOOH → [Zn with 2 HCOO] + HCl.", "r²SCAN+rVV10": 0.24, "HSE06-D3(BJ)": 0.38, "rev-vdW-DF2": 0.3, "RPBE": 0.51, "ωB97M-V": 0.24}], "agreement": {"margin": 0.03, "all methods but RPBE": {"on_each_member's_sign": {"agree": 2, "disagree": 0}, "on_each_pair's_order": {"agree": 1, "disagree": 0}}, "all methods": {"on_each_member's_sign": {"agree": 2, "disagree": 0}, "on_each_pair's_order": {"agree": 1, "disagree": 0}}, "HSE06-D3(BJ) against r²SCAN+rVV10": {"on_each_member's_sign": {"agree": 2, "disagree": 0}, "on_each_pair's_order": {"agree": 1, "disagree": 0}, "mean_difference": 0.13, "mean_absolute_difference_as_percent_of_the_mean_size": 66.7, "mean_absolute_difference_in_changes_between_members_as_percent_of_their_mean_size": 22.2}, "rev-vdW-DF2 against r²SCAN+rVV10": {"on_each_member's_sign": {"agree": 2, "disagree": 0}, "on_each_pair's_order": {"agree": 1, "disagree": 0}, "mean_difference": 0.065, "mean_absolute_difference_as_percent_of_the_mean_size": 33.3, "mean_absolute_difference_in_changes_between_members_as_percent_of_their_mean_size": 11.1}, "ωB97M-V against r²SCAN+rVV10": {"on_each_member's_sign": {"agree": 2, "disagree": 0}, "on_each_pair's_order": {"agree": 1, "disagree": 0}, "mean_difference": 0.02, "mean_absolute_difference_as_percent_of_the_mean_size": 10.3, "mean_absolute_difference_in_changes_between_members_as_percent_of_their_mean_size": 44.4}, "RPBE against r²SCAN+rVV10": {"on_each_member's_sign": {"agree": 2, "disagree": 0}, "on_each_pair's_order": {"agree": 1, "disagree": 0}, "mean_difference": 0.28, "mean_absolute_difference_as_percent_of_the_mean_size": 143.6, "mean_absolute_difference_in_changes_between_members_as_percent_of_their_mean_size": 22.2}}}, {"quantity": "the energy for the atom to leave with its ligands, in eV", "methods_and_checks": ["A model of a step in thermal atomic layer etching. Materials and reagents are varied systematically, so this pair needn't be a known or workable etch. Each value is the energy of its equation's right side less the left, so a large positive one is a very unfavourable step. What isn't in square brackets is a gas. Each gas is the one written molecule, though some would condense or form dimers, as those of Al and Ga do strongly. Plane-wave PAW DFT, with no zero-point terms. Learned potentials proposed the structures, r²SCAN+rVV10 converged them, and any other method is a single point on those. RPBE has no dispersion term, so can put a state that dispersion binds, as it does a large adsorbed molecule, far too high. This sort missed our check against the temperatures at which chlorosilanes and TiCl₄ begin to etch fluoride powders, which tests only an order. Over 17 cases, the energy of an atom's whole removal from one flat face in r²SCAN+rVV10 put 28 of 38 like pairs (74%) in the measured order, where the mark was 75% and chance gives 50%. Those cases rest on seven slabs, and no other ligand or sort of surface was tested. With two or more ligands on the atom, one search alone can miss a far lower form. "], "members": [{"member": "1", "note": "[Zn with 1 HCOO] → [vacancy] + ZnCl(HCOO). In r²SCAN+rVV10 the vacancy can heal by 0.8 eV.", "r²SCAN+rVV10": 2.88, "HSE06-D3(BJ)": 2.86, "rev-vdW-DF2": 2.49, "RPBE": 1.3, "ωB97M-V": 2.8}, {"member": "2", "note": "[Zn with 2 HCOO] → [vacancy] + Zn(HCOO)₂. In r²SCAN+rVV10 the vacancy can heal by 0.8 eV.", "r²SCAN+rVV10": 2.98, "HSE06-D3(BJ)": 2.91, "rev-vdW-DF2": 2.58, "RPBE": 1.28, "ωB97M-V": 2.93}], "agreement": {"margin": 0.03, "all methods but RPBE": {"on_each_member's_sign": {"agree": 2, "disagree": 0}, "on_each_pair's_order": {"agree": 1, "disagree": 0}}, "all methods": {"on_each_member's_sign": {"agree": 2, "disagree": 0}, "on_each_pair's_order": {"agree": 0, "disagree": 0, "too_close_to_tell": 1}}, "HSE06-D3(BJ) against r²SCAN+rVV10": {"on_each_member's_sign": {"agree": 2, "disagree": 0}, "on_each_pair's_order": {"agree": 1, "disagree": 0}, "mean_difference": -0.045, "mean_absolute_difference_as_percent_of_the_mean_size": 1.5, "mean_absolute_difference_in_changes_between_members_as_percent_of_their_mean_size": 50.0}, "rev-vdW-DF2 against r²SCAN+rVV10": {"on_each_member's_sign": {"agree": 2, "disagree": 0}, "on_each_pair's_order": {"agree": 1, "disagree": 0}, "mean_difference": -0.395, "mean_absolute_difference_as_percent_of_the_mean_size": 13.5, "mean_absolute_difference_in_changes_between_members_as_percent_of_their_mean_size": 10.0}, "ωB97M-V against r²SCAN+rVV10": {"on_each_member's_sign": {"agree": 2, "disagree": 0}, "on_each_pair's_order": {"agree": 1, "disagree": 0}, "mean_difference": -0.065, "mean_absolute_difference_as_percent_of_the_mean_size": 2.2, "mean_absolute_difference_in_changes_between_members_as_percent_of_their_mean_size": 30.0}, "RPBE against r²SCAN+rVV10": {"on_each_member's_sign": {"agree": 2, "disagree": 0}, "on_each_pair's_order": {"agree": 0, "disagree": 0, "too_close_to_tell": 1}, "mean_difference": -1.64, "mean_absolute_difference_as_percent_of_the_mean_size": 56.0, "mean_absolute_difference_in_changes_between_members_as_percent_of_their_mean_size": 120.0}}}, {"quantity": "the energy of the whole removal from this site, in eV", "methods_and_checks": ["A model of a step in thermal atomic layer etching. Materials and reagents are varied systematically, so this pair needn't be a known or workable etch. Each value is the energy of its equation's right side less the left, so a large positive one is a very unfavourable step. What isn't in square brackets is a gas. Each gas is the one written molecule, though some would condense or form dimers, as those of Al and Ga do strongly. Plane-wave PAW DFT, with no zero-point terms. Learned potentials proposed the structures, r²SCAN+rVV10 converged them, and any other method is a single point on those. RPBE has no dispersion term, so can put a state that dispersion binds, as it does a large adsorbed molecule, far too high. This sort missed our check against the temperatures at which chlorosilanes and TiCl₄ begin to etch fluoride powders, which tests only an order. Over 17 cases, the energy of an atom's whole removal from one flat face in r²SCAN+rVV10 put 28 of 38 like pairs (74%) in the measured order, where the mark was 75% and chance gives 50%. Those cases rest on seven slabs, and no other ligand or sort of surface was tested. With two or more ligands on the atom, one search alone can miss a far lower form. "], "members": [{"member": "1", "note": "[surface] + HCOOH → [vacancy] + ZnCl(HCOO) + HCl. In r²SCAN+rVV10 the vacancy can heal by 0.8 eV.", "r²SCAN+rVV10": 3.03, "HSE06-D3(BJ)": 3.14, "rev-vdW-DF2": 2.71, "RPBE": 1.74, "ωB97M-V": 2.99}, {"member": "2", "note": "[surface] + 2 HCOOH → [vacancy] + Zn(HCOO)₂ + 2 HCl. In r²SCAN+rVV10 the vacancy can heal by 0.8 eV.", "r²SCAN+rVV10": 3.38, "HSE06-D3(BJ)": 3.56, "rev-vdW-DF2": 3.09, "RPBE": 2.22, "ωB97M-V": 3.36}], "agreement": {"margin": 0.03, "all methods but RPBE": {"on_each_member's_sign": {"agree": 2, "disagree": 0}, "on_each_pair's_order": {"agree": 1, "disagree": 0}}, "all methods": {"on_each_member's_sign": {"agree": 2, "disagree": 0}, "on_each_pair's_order": {"agree": 1, "disagree": 0}}, "HSE06-D3(BJ) against r²SCAN+rVV10": {"on_each_member's_sign": {"agree": 2, "disagree": 0}, "on_each_pair's_order": {"agree": 1, "disagree": 0}, "mean_difference": 0.145, "mean_absolute_difference_as_percent_of_the_mean_size": 4.5, "mean_absolute_difference_in_changes_between_members_as_percent_of_their_mean_size": 20.0}, "rev-vdW-DF2 against r²SCAN+rVV10": {"on_each_member's_sign": {"agree": 2, "disagree": 0}, "on_each_pair's_order": {"agree": 1, "disagree": 0}, "mean_difference": -0.305, "mean_absolute_difference_as_percent_of_the_mean_size": 9.5, "mean_absolute_difference_in_changes_between_members_as_percent_of_their_mean_size": 8.6}, "ωB97M-V against r²SCAN+rVV10": {"on_each_member's_sign": {"agree": 2, "disagree": 0}, "on_each_pair's_order": {"agree": 1, "disagree": 0}, "mean_difference": -0.03, "mean_absolute_difference_as_percent_of_the_mean_size": 0.9, "mean_absolute_difference_in_changes_between_members_as_percent_of_their_mean_size": 5.7}, "RPBE against r²SCAN+rVV10": {"on_each_member's_sign": {"agree": 2, "disagree": 0}, "on_each_pair's_order": {"agree": 1, "disagree": 0}, "mean_difference": -1.22, "mean_absolute_difference_as_percent_of_the_mean_size": 38.2, "mean_absolute_difference_in_changes_between_members_as_percent_of_their_mean_size": 37.1}}}, {"quantity": "the energy of the whole removal from the bulk crystal, in eV", "methods_and_checks": ["A model of a step in thermal atomic layer etching. Materials and reagents are varied systematically, so this pair needn't be a known or workable etch. Each value is the energy of its equation's right side less the left, so a large positive one is a very unfavourable step. What isn't in square brackets is a gas. Each gas is the one written molecule, though some would condense or form dimers, as those of Al and Ga do strongly. Plane-wave PAW DFT, with no zero-point terms. Learned potentials proposed the structures, r²SCAN+rVV10 converged them, and any other method is a single point on those. RPBE has no dispersion term, so can put a state that dispersion binds, as it does a large adsorbed molecule, far too high. This sort missed our check against the temperatures at which chlorosilanes and TiCl₄ begin to etch fluoride powders, which tests only an order. Over 17 cases, the energy of an atom's whole removal from one flat face in r²SCAN+rVV10 put 28 of 38 like pairs (74%) in the measured order, where the mark was 75% and chance gives 50%. Those cases rest on seven slabs, and no other ligand or sort of surface was tested. With two or more ligands on the atom, one search alone can miss a far lower form. "], "members": [{"member": "1", "note": "[Zn's share of the crystal] + HCOOH → ZnCl(HCOO) + HCl.", "r²SCAN+rVV10": 2.06, "HSE06-D3(BJ)": 2.14, "rev-vdW-DF2": 1.79, "RPBE": 1.01, "ωB97M-V": 2.03}, {"member": "2", "note": "[Zn's share of the crystal] + 2 HCOOH → Zn(HCOO)₂ + 2 HCl.", "r²SCAN+rVV10": 2.41, "HSE06-D3(BJ)": 2.56, "rev-vdW-DF2": 2.17, "RPBE": 1.49, "ωB97M-V": 2.41}], "agreement": {"margin": 0.03, "all methods but RPBE": {"on_each_member's_sign": {"agree": 2, "disagree": 0}, "on_each_pair's_order": {"agree": 1, "disagree": 0}}, "all methods": {"on_each_member's_sign": {"agree": 2, "disagree": 0}, "on_each_pair's_order": {"agree": 1, "disagree": 0}}, "HSE06-D3(BJ) against r²SCAN+rVV10": {"on_each_member's_sign": {"agree": 2, "disagree": 0}, "on_each_pair's_order": {"agree": 1, "disagree": 0}, "mean_difference": 0.115, "mean_absolute_difference_as_percent_of_the_mean_size": 5.1, "mean_absolute_difference_in_changes_between_members_as_percent_of_their_mean_size": 20.0}, "rev-vdW-DF2 against r²SCAN+rVV10": {"on_each_member's_sign": {"agree": 2, "disagree": 0}, "on_each_pair's_order": {"agree": 1, "disagree": 0}, "mean_difference": -0.255, "mean_absolute_difference_as_percent_of_the_mean_size": 11.4, "mean_absolute_difference_in_changes_between_members_as_percent_of_their_mean_size": 8.6}, "ωB97M-V against r²SCAN+rVV10": {"on_each_member's_sign": {"agree": 2, "disagree": 0}, "on_each_pair's_order": {"agree": 1, "disagree": 0}, "mean_difference": -0.015, "mean_absolute_difference_as_percent_of_the_mean_size": 0.7, "mean_absolute_difference_in_changes_between_members_as_percent_of_their_mean_size": 8.6}, "RPBE against r²SCAN+rVV10": {"on_each_member's_sign": {"agree": 2, "disagree": 0}, "on_each_pair's_order": {"agree": 1, "disagree": 0}, "mean_difference": -0.985, "mean_absolute_difference_as_percent_of_the_mean_size": 44.1, "mean_absolute_difference_in_changes_between_members_as_percent_of_their_mean_size": 37.1}}}]}